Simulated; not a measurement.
{"formula": "GeSiS3", "space_group": "P2_1/c", "property": "vacancy", "of": {"defect": "Ge vacancy", "charge": 0}, "method": {"name": "r²SCAN+rVV10 supercell, relaxed in a fixed cell", "program": "dft", "known_error": "In 25 pure metals the vacancy's energy was 0.3 eV from the measured one on average and up to 1.1 eV off, and five vacancies other than O's in compounds with a gap were 0.2 to 1.1 eV too low; no alloy or metallic compound was checked, and of magnetic compounds only two oxides, whose O vacancies were 0.3 and 0.9 eV too high."}, "notes": ["It is in a supercell of 60 atoms that repeats every 10.5 Å.", "Only the neutral defect was calculated, though in a crystal with a gap a charged one may cost less.", "The remaining notes are on the crystal's structure and ground state.", "The gap in r²SCAN+rVV10 is typically 20 to 30% too narrow, by our tests."], "caution": "Some of these results are doubtful; see the notes after them.", "structure": {"cell": {"a": 7.05, "b": 10.491, "c": 6.562, "beta": 107.14}, "sites": [["Ge", "4e", 0.1244, 0.0429, 0.2774], ["Si", "4e", 0.3083, 0.7245, 0.4861], ["S", "4e", 0.0492, 0.664, 0.9], ["S", "4e", 0.2169, 0.5296, 0.4398], ["S", "4e", 0.5084, 0.7355, 0.8039]], "relaxed_in": "r²SCAN+rVV10", "starting_structure": "a calculated one from the Alexandria database"}, "values": {"formation_energy_with_its_atom_put_in_its_element_eV": 1.69, "element_as": "Ge (space group Fd-3m)", "change_of_net_moment_muB": 0.0}, "ground_state": {"method": "r²SCAN+rVV10", "program": "dft", "energy_above_hull_meV_per_atom": 26, "magnetic_order": "none"}, "notes_on_the_results": {"notes": ["With no atom moved, it would take 2.96 eV in a run without spin, and perhaps far less with spin.", "Relaxing moves the nearest atoms: 3 S by between 0.13 Å inwards and 0.07 Å outwards. That counts only the distance from the site, and the whole move is up to 0.90 Å. The distances that shorten by 0.4 Å or more, to under 3.6 Å, are 1 S–S from 3.67 to 2.09 Å, 1 Ge–S from 3.02 to 2.40 Å, 1 Ge–S from 3.39 to 2.62 Å, 1 Ge–Si from 3.58 to 3.16 Å, 1 S–Si from 3.79 to 3.11 Å and 1 S–Si from 4.13 to 3.33 Å. Further out, 1 Ge and 2 S move by 0.6 to 1.0 Å.", "The crystal's gap in r²SCAN+rVV10 is 2.33 eV, and the vacancy leaves no level deep in it, and no free electrons or holes.", "A learned potential (PET-OMat) gave DFT its first guess. It also pushed the atoms around this vacancy to look for other minima, and the lowest that it reached in that way led DFT to the form that counts. Such a search can miss a still lower one. Four further starting structures for DFT had a new bond between two of the vacancy's anions. Those gave no clearly lower form. Also relaxed: the same site from its first guess, 0.26 eV higher (its largest move is Ge's 1.38 Å and its shortest new contact is Ge–S at 2.14 Å); the same site from a starting structure with bonded anions, 0.81 eV higher (its largest move is S's 0.89 Å and its shortest new contact is S–S at 2.14 Å).", "The crystal lies above a mixture that has elemental Ge, so Ge's chemical potential in it may be above the element's, which would raise the energy by as much."]}, "run_times": {"this_property": ["The learned potential PET-OMat, relaxations of a supercell with a vacancy (59 atoms, 1 defect position): 37 s on 16 vCPUs (AMD EPYC).", "r²SCAN+rVV10 relaxation in a fixed cell, 8 runs (6 k-points): from 17 s (60 atoms, 8 steps) to 98 s (59 atoms, 14 steps) on 16 vCPUs, summing to 7.3 min.", "r²SCAN+rVV10 single point, 16 runs (59 atoms): from 13 s to 69 s (both of those: 6 k-points, spin-polarised) on 16 vCPUs, summing to 8.9 min.", "r²SCAN+rVV10 single point, 2 runs (20 atoms): 7 s (18 k-points) and 43 s (54 k-points) on 4 vCPUs.", "Together these used 4.5 vCPU-hours.", "Its runs, timed or not, include those on the perfect crystal, but not any shared ones behind its element's energy."]}}